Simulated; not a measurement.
{"material": "amorphous SiO₂/largely crystalline HfO₂ with an oxide layer of 50% Ac and 50% Sn", "family": "dipole layers between amorphous silica and largely crystalline hafnia", "design": {"dopant": "Ac", "codopant": "Sn", "share": 50}, "added_cations_1e14_per_cm2": {"Ac": 3.63, "Sn": 3.63}, "method": "Learned potentials made this structure. NEP89 quenched the two films, and PET-MAD relaxed them, and then, with every mass set to 25 u, melted the middle of the stack at 5000 K, held it at 3200 K for 4.5 ps, cooled it to 1400 K in 9 ps and then to 100 K, and relaxed it. r²SCAN at 500 eV (PAW, Γ point, dipole correction) then relaxed it for up to 12 steps, towards 0.12 eV/Å. Atoms tagged 0 stayed where the potentials put them, and those tagged 2 moved as one body. The undoped stacks' and crystalline oxides' values were calculated beforehand in the DFT code, with the same PAW files. A threshold shift is the vacuum step of a blank, which is the same stack with a layer of HfO₂, less this stack's.", "check_against_measurements": "This method missed its check: for six elements, differences between mean shifts were 0.32 V off, where 0.25 was allowed and predicting no change gives 0.44. That supports a large change's direction, and not its size. The other quantities are unchecked. No measured shift was compared for Ac. No measured shift was compared for Sn.", "limits": "There is no silicon channel, gate metal or fixed charge, and the layer was put at the interface by hand. The potentials have no explicit long-range electrostatics. PET-MAD's energies favour large dipoles more than r²SCAN's do, so it probably exaggerates differences between layers. The slab's free faces can set its gap. The melt's height is fixed by an assumed volume for each oxide, which the added thickness mostly repeats.", "note": "This is one small glass. Its step scatters from glass to glass by 0.6 to 1.2 V, depending on the layer, so only the mean of many is a prediction. A state's shares are as the DFT code divides it among the atoms, and another division would give other shares.", "zero_of_the_shifts": "The blank only adds HfO₂ to HfO₂, which should shift nothing, yet its vacuum step lies 0.26 ± 0.05 V from that of the stack with no layer, for an unknown cause. So the zero of these shifts is unsure by about that much, and those from the blank were mostly more negative than the measured ones.", "threshold_shift_of_all_cells_V": {"mean": -0.503, "standard_error": 0.077, "cells": 111, "mean_from_the_stack_with_no_layer": -0.244}, "r2SCAN": {"vacuum_step_hafnia_less_silica_eV": -0.237, "slab_gap_eV": 1.354, "highest_filled_state_shares": {"O": 0.93, "Si": 0.0, "Hf": 0.04, "Sn": 0.0, "Ac": 0.03}, "lowest_empty_state_shares": {"O": 0.55, "Si": 0.04, "Hf": 0.01, "Sn": 0.4, "Ac": 0.01}, "threshold_shift_V": -1.407, "largest_force_left_eV_per_angstrom": 0.253, "dopants": {"Ac": {"effective_coordination_number": 6.05, "oxygen_bond_angstrom": 2.549, "share_of_its_oxygens_on_Si": 0.41, "share_of_its_oxygens_on_Hf": 0.68}, "Sn": {"effective_coordination_number": 4.87, "oxygen_bond_angstrom": 2.042, "share_of_its_oxygens_on_Si": 0.61, "share_of_its_oxygens_on_Hf": 0.39}}, "Si_O_Si_bridges": 39, "oxygens_on_one_Si": 18, "O_O_bonds": 0}, "structure_from_the_learned_potentials": {"cell_angstrom": [10.5, 10.5, 29.0], "elements": "O O O O O O Si Si Si O O O Si O Si Si Si Si O O O O O Si O O O Si O O Si O O O Si O O O Si O O Si O O O O O Si Si O Si O O O O O Si O O Si O Si O Si Si Si O O Si O O O O Hf Hf O Hf Hf O O Hf O O O Hf O O O O O O O Hf O Hf O O O O O Hf Hf O O O Hf Hf Hf O Hf O Hf O O O Hf O Hf O O O O O Hf O O O O O Hf O O Hf O Hf O O O Hf O O Hf Hf O O O O Sn O O O Sn Ac Sn O O O O Ac O O Sn O Ac Ac O", "tags": "1100110000001101000110000111010110110110110000010000101110000101010101111222211212222121212221212122212221121111211212122121111222121111111122121111111111111111111111", "positions_angstrom": [[1.494, 6.031, 12.816], [3.179, 7.753, 17.479], [2.245, 6.961, 5.807], [9.739, 0.756, 5.02], [3.012, 2.39, 11.0], [5.919, 10.207, 10.444], [4.377, 3.445, 6.588], [8.325, 4.834, 6.369], [2.793, 5.748, 6.735], [3.972, 4.904, 5.956], [1.731, 2.239, 8.658], [9.006, 8.667, 5.348], [0.138, 9.869, 16.598], [7.693, 6.482, 12.684], [6.05, 4.673, 8.596], [7.454, 10.352, 10.997], [5.438, 9.182, 6.424], [8.047, 7.608, 6.145], [8.058, 1.578, 6.791], [3.264, 5.703, 10.696], [2.923, 9.619, 11.811], [2.16, 9.079, 7.558], [0.265, 2.458, 6.597], [9.608, 6.411, 8.38], [4.755, 3.789, 8.149], [6.951, 3.803, 9.597], [10.383, 2.61, 13.183], [2.814, 9.43, 10.178], [3.973, 8.956, 5.749], [8.642, 3.419, 11.457], [6.451, 1.424, 6.669], [7.854, 1.313, 10.362], [2.606, 1.683, 13.672], [10.213, 9.863, 7.227], [10.143, 2.882, 11.62], [0.75, 3.83, 10.803], [1.187, 9.284, 5.15], [5.514, 6.04, 9.314], [3.029, 5.905, 12.309], [9.506, 5.06, 7.481], [9.344, 6.265, 9.972], [7.912, 6.272, 14.316], [5.422, 9.258, 8.068], [1.712, 4.614, 7.207], [3.032, 2.526, 6.475], [6.487, 8.022, 6.018], [5.645, 2.652, 5.957], [3.975, 6.578, 9.522], [9.346, 2.083, 5.931], [3.34, 6.514, 8.048], [2.411, 8.58, 6.022], [6.914, 4.845, 7.215], [5.958, 9.734, 16.941], [8.411, 7.38, 7.754], [1.205, 9.364, 9.719], [8.323, 9.076, 10.44], [1.607, 2.498, 10.259], [0.404, 7.352, 8.151], [8.251, 6.157, 5.432], [1.647, 2.975, 7.229], [6.047, 0.08, 5.865], [3.478, 8.783, 13.177], [5.942, 1.275, 8.202], [7.279, 2.783, 10.818], [10.173, 9.781, 5.606], [5.218, 0.036, 9.039], [8.738, 3.546, 5.447], [1.636, 6.113, 15.578], [0.667, 8.96, 8.171], [5.974, 2.676, 11.762], [3.624, 0.128, 9.406], [2.134, 8.722, 14.085], [7.866, 3.668, 18.072], [2.013, 4.508, 22.447], [9.01, 4.502, 22.453], [0.261, 0.366, 22.156], [0.266, 7.091, 23.549], [5.646, 0.408, 18.659], [5.095, 7.413, 19.341], [7.264, 5.617, 22.169], [4.154, 2.666, 12.649], [7.264, 0.368, 22.163], [5.515, 5.947, 23.98], [0.245, 3.088, 21.965], [3.762, 1.838, 23.548], [1.7, 7.372, 19.477], [2.011, 0.698, 23.966], [7.282, 6.384, 18.332], [5.51, 3.136, 23.933], [5.377, 9.79, 20.294], [2.021, 8.391, 23.912], [3.78, 8.34, 21.96], [0.257, 1.839, 23.548], [5.193, 4.749, 17.087], [3.771, 7.093, 23.548], [4.607, 9.558, 14.028], [9.017, 8.388, 23.926], [3.878, 7.23, 12.783], [2.017, 5.951, 23.972], [2.005, 3.138, 23.915], [5.516, 9.753, 22.444], [1.463, 3.229, 18.014], [9.013, 0.693, 23.973], [3.766, 0.368, 22.154], [5.521, 8.389, 23.923], [8.83, 1.904, 17.132], [9.061, 5.434, 18.677], [5.516, 4.502, 22.456], [3.726, 10.212, 18.287], [7.735, 2.649, 19.861], [5.819, 4.871, 20.263], [6.725, 6.719, 20.202], [5.508, 0.693, 23.971], [0.324, 9.794, 18.242], [2.936, 4.106, 19.136], [7.26, 1.839, 23.555], [5.739, 2.22, 19.843], [9.012, 9.752, 22.446], [0.357, 8.349, 16.041], [9.019, 5.946, 23.977], [3.77, 3.089, 21.967], [9.91, 7.253, 18.089], [3.768, 5.615, 22.164], [1.329, 6.9, 17.413], [1.855, 9.732, 20.409], [8.851, 4.331, 20.36], [9.759, 2.127, 19.164], [9.004, 3.136, 23.931], [7.258, 3.086, 21.97], [2.014, 9.757, 22.44], [8.862, 6.842, 20.298], [0.262, 5.614, 22.163], [3.447, 8.642, 19.453], [7.622, 1.003, 18.598], [4.782, 3.73, 18.814], [10.39, 2.953, 16.57], [5.096, 2.143, 17.403], [9.524, 6.003, 14.581], [10.349, 8.156, 19.846], [0.516, 5.065, 18.108], [0.26, 8.339, 21.963], [7.268, 7.093, 23.555], [0.444, 0.656, 19.848], [7.27, 8.337, 21.965], [1.88, 1.576, 18.95], [1.164, 0.365, 15.873], [3.55, 4.523, 13.024], [0.909, 0.457, 13.255], [7.48, 2.074, 15.695], [10.062, 8.272, 12.813], [4.952, 2.458, 14.536], [0.636, 7.315, 14.211], [5.487, 7.199, 16.801], [8.876, 7.486, 11.469], [3.716, 8.099, 9.957], [0.378, 1.521, 10.895], [9.328, 9.828, 20.369], [7.358, 7.626, 15.076], [7.121, 10.033, 14.8], [9.159, 0.001, 16.301], [6.954, 5.085, 14.939], [6.07, 3.456, 15.831], [7.524, 10.362, 12.58], [3.498, 0.725, 15.972], [1.232, 3.899, 14.651], [2.574, 3.052, 16.432]]}, "structure_after_r2SCAN": {"cell_angstrom": [10.5, 10.5, 29.0], "elements": "O O O O O O Si Si Si O O O Si O Si Si Si Si O O O O O Si O O O Si O O Si O O O Si O O O Si O O Si O O O O O Si Si O Si O O O O O Si O O Si O Si O Si Si Si O O Si O O O O Hf Hf O Hf Hf O O Hf O O O Hf O O O O O O O Hf O Hf O O O O O Hf Hf O O O Hf Hf Hf O Hf O Hf O O O Hf O Hf O O O O O Hf O O O O O Hf O O Hf O Hf O O O Hf O O Hf Hf O O O O Sn O O O Sn Ac Sn O O O O Ac O O Sn O Ac Ac O", "tags": "1100110000001101000110000111010110110110110000010000101110000101010101111222211212222121212221212122212221121111211212122121111222121111111122121111111111111111111111", "positions_angstrom": [[1.433, 6.24, 12.584], [3.173, 8.19, 17.151], [2.245, 6.961, 5.807], [9.739, 0.756, 5.02], [3.257, 2.498, 10.832], [5.964, 10.236, 10.407], [4.377, 3.445, 6.588], [8.325, 4.834, 6.369], [2.793, 5.748, 6.735], [3.972, 4.904, 5.956], [1.731, 2.239, 8.658], [9.006, 8.667, 5.348], [0.095, 10.151, 16.208], [7.739, 6.808, 12.447], [6.05, 4.673, 8.596], [7.566, 10.386, 10.739], [5.438, 9.182, 6.424], [8.047, 7.608, 6.145], [8.058, 1.578, 6.791], [3.279, 5.762, 10.642], [2.925, 9.795, 11.657], [2.16, 9.079, 7.558], [0.265, 2.458, 6.597], [9.608, 6.411, 8.38], [4.755, 3.789, 8.149], [7.011, 3.88, 9.624], [10.381, 1.946, 13.158], [2.815, 9.469, 10.04], [3.973, 8.956, 5.749], [8.781, 3.16, 11.487], [6.451, 1.424, 6.669], [7.902, 1.351, 10.087], [2.724, 1.716, 13.39], [10.213, 9.863, 7.227], [10.226, 2.48, 11.616], [0.8, 3.565, 10.967], [1.187, 9.284, 5.15], [5.535, 6.06, 9.29], [2.995, 6.029, 12.221], [9.506, 5.06, 7.481], [9.407, 6.333, 9.987], [7.89, 6.608, 14.092], [5.422, 9.258, 8.068], [1.712, 4.614, 7.207], [3.032, 2.526, 6.475], [6.487, 8.022, 6.018], [5.645, 2.652, 5.957], [4.012, 6.623, 9.486], [9.346, 2.083, 5.931], [3.34, 6.514, 8.048], [2.411, 8.58, 6.022], [6.914, 4.845, 7.215], [5.941, 10.174, 16.655], [8.411, 7.38, 7.754], [1.196, 9.365, 9.696], [8.431, 9.177, 10.045], [1.79, 2.41, 10.265], [0.404, 7.352, 8.151], [8.251, 6.157, 5.432], [1.647, 2.975, 7.229], [6.047, 0.08, 5.865], [3.546, 8.955, 12.986], [5.942, 1.275, 8.202], [7.368, 2.76, 10.738], [10.173, 9.781, 5.606], [5.224, 0.047, 9.013], [8.738, 3.546, 5.447], [1.656, 6.352, 15.298], [0.667, 8.96, 8.171], [6.1, 2.625, 11.722], [3.622, 0.175, 9.299], [2.09, 9.078, 13.785], [7.893, 4.016, 17.712], [2.081, 4.869, 22.112], [9.078, 4.862, 22.118], [0.329, 0.727, 21.82], [0.334, 7.452, 23.213], [5.748, 0.743, 18.448], [5.108, 7.717, 19.017], [7.332, 5.978, 21.833], [4.272, 2.834, 12.566], [7.332, 0.728, 21.827], [5.583, 6.308, 23.644], [0.313, 3.449, 21.629], [3.83, 2.199, 23.213], [1.759, 7.664, 19.172], [2.079, 1.059, 23.63], [7.333, 6.79, 18.035], [5.578, 3.497, 23.597], [5.554, 10.053, 19.997], [2.089, 8.752, 23.576], [3.848, 8.701, 21.625], [0.325, 2.2, 23.212], [5.191, 5.101, 16.881], [3.839, 7.454, 23.212], [4.652, 9.716, 13.825], [9.085, 8.749, 23.59], [3.822, 7.372, 12.707], [2.085, 6.312, 23.636], [2.073, 3.499, 23.579], [5.584, 10.114, 22.108], [1.454, 3.581, 17.765], [9.081, 1.054, 23.638], [3.834, 0.728, 21.818], [5.589, 8.75, 23.588], [8.86, 2.198, 16.863], [9.081, 5.821, 18.358], [5.584, 4.863, 22.121], [3.807, 10.614, 18.146], [7.778, 3.044, 19.555], [5.885, 5.236, 19.935], [6.774, 7.127, 19.91], [5.576, 1.054, 23.636], [0.472, 10.263, 17.786], [2.909, 4.556, 18.809], [7.328, 2.2, 23.22], [5.792, 2.574, 19.567], [9.08, 10.113, 22.111], [0.345, 8.615, 15.717], [9.087, 6.307, 23.642], [3.838, 3.45, 21.632], [9.986, 7.643, 17.787], [3.836, 5.976, 21.828], [1.379, 7.208, 17.148], [1.87, 10.044, 20.056], [8.913, 4.7, 20.01], [9.87, 2.519, 18.813], [9.072, 3.497, 23.596], [7.326, 3.447, 21.635], [2.082, 10.118, 22.105], [8.923, 7.212, 19.99], [0.33, 5.975, 21.827], [3.491, 8.946, 19.162], [7.716, 1.358, 18.359], [4.768, 4.1, 18.609], [10.426, 3.21, 16.268], [5.144, 2.521, 17.167], [9.507, 6.267, 14.308], [10.424, 8.497, 19.57], [0.501, 5.401, 17.763], [0.328, 8.7, 21.627], [7.336, 7.454, 23.219], [0.526, 1.022, 19.527], [7.338, 8.698, 21.63], [2.0, 1.953, 18.67], [1.071, 0.536, 15.21], [3.498, 4.654, 12.947], [1.251, 0.388, 13.171], [7.578, 2.472, 15.379], [10.278, 8.69, 12.572], [5.042, 2.669, 14.413], [0.608, 7.507, 14.003], [5.539, 7.557, 16.504], [8.99, 7.777, 11.309], [3.744, 8.152, 9.923], [0.722, 1.222, 10.959], [9.426, 10.19, 19.994], [7.427, 7.993, 14.813], [7.062, 10.5, 14.508], [9.13, 0.301, 15.984], [6.921, 5.421, 14.686], [6.139, 3.783, 15.716], [7.86, 10.329, 12.29], [3.522, 1.061, 15.939], [1.1, 4.082, 14.382], [2.52, 3.36, 16.126]]}, "run_times": ["melt and quench of 2 cells with the learned potential PET-MAD, 64 runs (166 atoms): 2,729 to 7,114 s each on 4 vCPUs (AMD EPYC, Intel Xeon).", "r²SCAN relaxation, 127 runs (166 atoms): 375 to 3,554 s each on 16 vCPUs (AMD EPYC, Intel Xeon).", "HSE06 single point, 3 runs (166 atoms): 745 to 1,917 s each on 16 vCPUs (AMD EPYC, Intel Xeon)."]}